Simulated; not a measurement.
{"formula": "AlVO4", "space_group": "C222_1", "property": "second-order optical susceptibility", "method": {"name": "r²SCAN perturbation theory to third order, for the electrons at low frequency with the ions held", "program": "The DFT code, with our own scripts for the figures over directions", "known_error": "In our tests on 17 crystals with gaps over 1.5 eV in r²SCAN, a main entry was typically 15% from the one measured with infrared light and at worst 3 times it, in NaNO₂, and small entries were far rougher."}, "notes": ["The response has local fields but no excitons, and keeps r²SCAN's own gap, which is about 3.8 eV on its k-mesh, though a mesh can miss the band edges.", "d is half of χ⁽²⁾, in Voigt's notation with x, y and z along a, b and c. Symmetry, and Kleinman's at low frequency, gives the entries that aren't listed, and all change sign in the inverted crystal.", "A powder's d is Kurtz and Perry's root mean square over orientations, which ignores phase matching. The largest d is a size, without its sign.", "Miller's ratio is the powder's d over the cube of the mean linear susceptibility.", "A direction in square brackets is a lattice vector's.", "The remaining notes are on the crystal's structure and ground state.", "In our tests on thirteen oxides of pentavalent V, the gap in r²SCAN was from 13% narrower than the measured one to 30% wider, and more often wider."], "caution": "Some of these results are doubtful; see the notes after them.", "structure": {"cell": {"a": 7.933, "b": 7.932, "c": 7.922}, "sites": [["Al", "4a", 0.2389, 0, 0], ["V", "4b", 0, 0.2611, 0.25], ["O", "8c", 0.1115, 0.1377, 0.1153], ["O", "8c", 0.1344, 0.3848, 0.3618]], "relaxed_in": "r²SCAN", "starting_structure": "a calculated one from the Alexandria database"}, "values": {"powder_d_pm_per_V": 2.33, "largest_d_with_pump_and_harmonic_polarised_alike_pm_per_V": 3.18, "light_polarised_for_that_d": "along [111]", "d_pm_per_V": {"d14": 2.75}, "refractive_indices_for_light_polarised": {"along a": 1.566, "along b": 1.566, "along c": 1.566}, "miller_ratio_pm_per_V": 0.76}, "ground_state": {"method": "r²SCAN", "program": "dft", "energy_above_hull_meV_per_atom": 40, "magnetic_order": "none"}, "notes_on_the_results": {"notes": ["A polar vibration, at 22i cm⁻¹, is too near zero to tell whether the crystal would distort.", "The remaining notes are on the crystal's structure and ground state.", "The crystal lies 40 meV per atom above another structure of this formula, one from the Materials Project in space group P-1."]}, "run_times": {"this_property": ["r²SCAN DFPT Raman tensors and χ⁽²⁾ with their ground state (12 atoms, 18 k-points, 48-point k-mesh for the density and further k-points of its own for the field's response): 20 s on 16 vCPUs (AMD EPYC)."]}}